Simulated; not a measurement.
{"formula": "Cs2AgLuBr6", "space_group": "Fm-3m", "property": "electric field gradients and quadrupole couplings", "method": {"name": "r²SCAN+rVV10", "program": "dft", "known_error": "In our tests on 74 crystals, 83 quadrupole couplings of various elements lay typically 10% from the measured ones, and within 25% four times in five, though small ones can be far off."}, "notes": ["The gradients are for atoms at rest. Vzz is the tensor's principal value of largest size. A coupling is the size of eQVzz/h, for the isotope's tabulated quadrupole moment Q (Stone, IAEA, INDC(NDS)-0833, 2021).", "Spin–orbit coupling is left out, which can move the gradients at and beside Lu. In our tests it moved some heavy elements' by next to nothing, and Bi's in Bi₂Se₃ by over half.", "The remaining notes are on the crystal's structure and ground state.", "r²SCAN+rVV10 puts Cu's and Ag's filled d levels too high, so such a compound's gap is typically 1 to 2 eV too narrow, and can close."], "values": {"sites": {"Cs": {"Vzz_1e21_V_per_m2": 0.0}, "Ag": {"Vzz_1e21_V_per_m2": 0.0}, "Lu": {"Vzz_1e21_V_per_m2": 0.0}, "Br": {"Vzz_1e21_V_per_m2": 15.0, "asymmetry": 0.0, "Vzz_axis": "along ⟨100⟩ (along its bonds to Ag and Lu)", "isotope": "79Br", "quadrupole_coupling_size_MHz": 112, "highest_NQR_line_MHz": 56.0}}}, "structure": {"cell": {"a": 11.064}, "sites": [["Cs", "8c", 0.25, 0.25, 0.25], ["Ag", "4a", 0, 0, 0], ["Lu", "4b", 0.5, 0.5, 0.5], ["Br", "24e", 0.2542, 0, 0]], "relaxed_in": "r²SCAN+rVV10", "starting_structure": "a guess, made by putting other elements into another crystal's structure, and relaxing or resizing it with learned potentials"}, "ground_state": {"method": "r²SCAN+rVV10", "program": "dft", "energy_above_hull_meV_per_atom": 0, "magnetic_order": "none"}, "notes_on_the_results": {"notes": ["Among the atoms of Br, Vzz lies along 3 different directions.", "By Löwdin's projections, Br's p orbital along the axis of Vzz holds 1.75 electrons, and the two across it 1.84 each on average. These counts move charge from anions to cations, so they compare only between sites with like neighbours, and to about 0.03 electron. In our tests an imbalance of under 0.2 electron followed the gradient poorly."]}, "run_times": {"this_property": ["r²SCAN+rVV10 single point with electric field gradients (10 atoms, 5×5×5 k-mesh): 15 s on 4 vCPUs (Intel Xeon).", "r²SCAN+rVV10 single point (10 atoms, 5×5×5 k-mesh): 26 s on 4 vCPUs (Intel Xeon).", "Together these used 2.7 vCPU-minutes."]}}